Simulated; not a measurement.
{"formula": "Bi3RhO7", "space_group": "C222_1", "property": "band gap", "method": {"name": "HSE06, without phonons or spin–orbit coupling, but for the values that name the coupling", "program": "dft", "known_error": "In our tests HSE06 closed several narrow gaps, of up to 0.3 eV, and an optical one of 0.75 eV. A zero can also be false where the real crystal has a lower symmetry."}, "notes": ["The calculation keeps the crystal's symmetry, so it could miss a gap that needs orbitals or charges to order, or atoms to pair."], "structure": {"cell": {"a": 7.725, "b": 10.521, "c": 7.452}, "sites": [["Bi", "4a", 0.0268, 0, 0], ["Bi", "8c", 0.233, 0.2676, 0.7556], ["Rh", "4a", 0.4998, 0, 0], ["O", "4b", 0, 0.14, 0.25], ["O", "4b", 0, 0.5638, 0.25], ["O", "4b", 0, 0.8578, 0.25], ["O", "8c", 0.1876, 0.3721, 0.0326], ["O", "8c", 0.1991, 0.3775, 0.4696]], "relaxed_in": "r²SCAN", "starting_structure": "a calculated one from the Alexandria database"}, "values": {"band_gap_eV": 0.0, "band_gap_with_spin_orbit_eV": 0.0}, "ground_state": {"method": "r²SCAN", "program": "dft", "energy_above_hull_meV_per_atom": 44, "band_gap_eV": 0.0, "band_gap_with_spin_orbit_eV": 0.0, "magnetic_order": "none"}, "notes_on_the_results": {"notes": ["When HSE06 is made self-consistent with spin–orbit coupling, there is still no gap."]}, "run_times": {"this_property": ["HSE06 single point with band energies (22 atoms, 48 k-points, bands at 7 k-points): 4.0 min on 16 vCPUs (AMD EPYC).", "HSE06 single point (22 atoms, 48 k-points): 1.7 min on 16 vCPUs (AMD EPYC).", "r²SCAN+SOC single point with band energies (22 atoms, 108 k-points, with a search for the band edges over many further k-points): 2.4 min on 16 vCPUs (AMD EPYC).", "HSE06+SOC single point with band energies (22 atoms, 48 k-points, bands at 2 k-points): 18 min on 16 vCPUs (AMD EPYC).", "Together these used 6.9 vCPU-hours."]}}